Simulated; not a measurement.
{"formula": "YRh6P4", "space_group": "P-6", "property": "optical response and colour of a metal", "method": {"name": "r²SCAN", "program": "dft", "known_error": "In our tests on 21 metals, its reflectance near 633 nm missed the measured one by 4 percentage points in the median, but by 19 to 28 in copper, TiN and AuAl₂, and in an earlier test by 38 in VN."}, "notes": ["The spectrum is that of independent particles, without local fields or spin–orbit coupling. The free electrons' damping isn't calculated, but taken as 0.1 eV. The transitions between bands are smeared by 0.1 eV, and their lifetimes, which would smooth peaks and dips, are left out.", "A reflectance is a flat surface's at normal incidence, and the colour is that of its mirror reflection in daylight. They and ε are means over polarisations. The film is free-standing and has that mean ε, and the sunlight is AM1.5G. The sphere is far smaller than the wavelength, and a value for a range is a mean over photon energy. The dip is the lowest clear local minimum from 390 to 750 nm, and its place is only rough.", "The lowest plasmon is taken as the first energy at which ε₁ rises through zero with an ε₂ under 2, or under 5 if that zero is sharp. The strongest peak of energy loss can lie far higher. Over 8 eV ε₁ often grazes zero, so the plasmon can be many eV wide, and another zero could have counted. Its energy hasn't been tested against measurement."], "structure": {"cell": {"a": 6.959, "c": 3.755}, "sites": [["Y", "1a", 0, 0, 0], ["Rh", "3j", 0.4966, 0.0649, 0], ["Rh", "3k", 0.1765, 0.7818, 0.5], ["P", "1c", "1/3", "2/3", 0], ["P", "3k", 0.3709, 0.1726, 0.5]], "relaxed_in": "r²SCAN", "starting_structure": "a calculated one, made by putting other elements into a structure from the Materials Project or the Crystallography Open Database and relaxing it with the learned potential PET-OMat"}, "values": {"unscreened_plasma_energy_of_free_electrons_eV": 2.13, "least_unscreened_plasma_energy_over_polarisations_eV": 1.54, "polarisation_of_plasmon_and_onset": "along c", "lowest_plasmon_eV": 21.54, "interband_onset_eV": null, "reflectance_percent": {"450 nm": 51, "550 nm": 50, "633 nm": 49, "650 nm": 48}, "permittivity_at_633_nm": {"ε1": 12, "ε2": 20}, "dip_in_reflectance": {"wavelength_nm": 660, "reflectance_percent": 48}, "interband_ε2": {"0.5 eV": 45, "0.75 eV": 26, "1 eV": 24, "1.25 eV": 22, "1.5 eV": 23, "2 eV": 21, "3 eV": 14, "5 eV": 10}, "colour_CIELAB": {"L*": 76, "a*": -1, "b*": 0, "C*": 1}, "sunlight_absorbed_by_an_opaque_piece_percent": 49, "daylight_through_a_10_nm_film_percent": 20, "width_of_hyperbolic_range_eV": 0.0, "absorption_of_a_small_sphere_in_water_um2_per_um3": {"400 to 700 nm": 12, "700 to 1350 nm": 4.3}, "mean_interband_ε2_from_800_to_2500_nm": 26}, "ground_state": {"method": "r²SCAN", "program": "dft", "energy_above_hull_meV_per_atom": 47, "magnetic_order": "none"}, "notes_on_the_results": {"notes": ["The free electrons' plasma energy is 2.13 eV (1.5 across c and 3.0 along c). The plasmon is given for light polarised along c, where the crystal conducts best. That polarisation's ε₁ first rises through zero at 0.91 eV, but with an ε₂ of 21 that is too damped to count as a plasmon. The lowest zero that is sharp, or has little loss, is the plasmon at 21.54 eV.", "For light polarised along c, the ε₂ of the transitions between bands is already over 1 at 0.3 eV, the lowest energy that is looked at, so no onset is given. A clear window, in which it stays under 1 just above the plasmon, is looked for only where the plasmon lies under 5 eV.", "At 633 nm, depending on the polarisation, it reflects 50% across c and 46% along c, a contrast of 4 points.", "The absorption of a small sphere of it in water has no strong, clear peak between 0.5 and 5 eV, but rises to 50 μm² per μm³ by 5 eV. The sphere's plasmon needs ε₁ near −3.5 and a small ε₂.", "From 0.3 eV, the lowest energy that is looked at, to 0.90 eV, ε₁ is negative for one polarisation and positive for another, and that is the widest of several such stretches. But to count as hyperbolic it has to be larger in size than ε₂ in both, and no such range is 0.05 eV wide. Within that stretch it comes nearest at 0.30 eV, where ε is 35 + 72i across c and −48 + 86i along c."]}, "run_times": {"this_property": ["r²SCAN single point with independent-particle optics (11 atoms, 588 k-points, 152 bands, k·p interpolation between the k-points): 2.1 min on 4 vCPUs (AMD EPYC)."]}}